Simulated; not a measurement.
{"subject": "A step of wet etching: the W–O bond of WO₂(OH)–OWO₂OH, attacked in water by H₃O⁺ (hydrolysis), with 3 further water molecules", "context": "The cluster is a free molecule that stands for one site of WO₃, as on the metal in an oxidising bath, with no lattice to hold it. A metal starts with at most four neighbours here, fewer than it has in many solids, and so may react far more easily than its film. Its levels include its uptake of water, which is taken to be fast, so they aren't like for like with a nonmetal's. It can take up only the case's own few waters, which it shares with any second metal, so it may still have too few. The etchant is met in acid baths. Clusters and etchants are crossed systematically, so this needn't be a workable etch, and one step's rate isn't a film's etch rate.", "cluster_smiles": "[O]=[W](=[O])([OH])[O:2][W:1](=[O])(=[O])[OH]", "etchant_smiles": "[OH3+:3]", "numbered_atoms": "1 is the centre, 2 leaves it, and 3 or an atom like it attacks. Protons on N, O, S and halogens are free to move, so the names are of the starting forms.", "total_charge": 1, "method": {"search": "A learned potential (OrbMol-v2), with a correction for the solvent that we fitted to DFT, searched at random for the complexes, intermediates and saddles, with protons passing directly or by way of the other molecules. It kept only paths on which the named etchant breaks the named bond, though a water may bind the centre too, and which leave the cluster's other bonds whole. So an attack by another of the molecules, on another bond or on a capping group may be faster. It also left out structures with a further bridge to a metal, which can be much lower. Most of that search ran on a quicker network that we taught to copy the potential, which then refined the lowest. A second search tried more of the waters on each metal, and other ways of sharing them and their protons, at the minima and saddles of the likelier paths, and a third did so again at those that then seemed to decide the barrier. DFT converged those that seemed clearly lower, and ωB97M-V chose among them. B3LYP-D4 binds each of a metal's ligands about 10 kJ/mol more weakly than ωB97M-V. That, and its liking for H₃O⁺, were then allowed for in choosing those forms, the paths and the side wells. All structures are closed shells, so no path by way of radicals, or of the solid's own electrons and holes, was searched.", "structures_and_vibrations": "B3LYP-D4 in PySCF, in a C-PCM continuum of water with SMD's radii (but at least 2 Å for metals), then converged the lowest candidates, followed each saddle downhill to both its ends by relaxations in short steps, and gave the vibrations, by differences of its forces. Its basis is def2-SVP on H to F, and def2-TZVP on heavier atoms without the main groups' f functions, with diffuse functions on N, chalcogens and halogens. Every structure, vibration and energy here is from DFT or beyond. ", "energies": "Final energies are single points by PySCF, in the def2-TZVPD basis with density fitting, in SMD's continuum of water at 25 °C, with SMD18's radii for Br and I and at least 2 Å for each metal. Elements past Kr have def2's scalar-relativistic core potentials, and there is no other relativity, no spin–orbit coupling and no counterpoise correction. The second continuum is C-PCM, with 1.2 times the van der Waals radii (1.32 Å for H, and at least 2.4 Å for metals) and no surface tensions. The values in a vacuum are on the same structures. There most ions with two or more negative charges don't bind their last electrons, which only the basis holds in. CCSD(T) is a composite estimate of its basis limit in a vacuum, with ωB97M-V's solvation energy added: Hartree–Fock in quadruple zeta, MP2's correlation extrapolated from triple and quadruple zeta (both by PySCF), and Psi4's DLPNO-CCSD(T) less its local MP2 in triple zeta, with its normal cut-offs, but for a tight one on pairs and looser ones on triples. The bases are jun-cc-pV(n+d)Z for H, B to F and Al to Cl, cc-pwCVnZ for the d block, and aug-cc-pwCVnZ less its highest diffuse shell for the heavier p block, with core potentials from Cu on. The d block's outer cores and the heavier p block's d shells are correlated, and other cores are frozen. On 14 small reactions of ours, the local approximation was 0.014 eV (0.6% of their mean size) from canonical CCSD(T) on average, and at most 0.04 eV (3%), and bound every complex a little too weakly.", "charges_and_bond_orders": "Charges, Wiberg's bond orders (both in intrinsic atomic orbitals) and frontier levels are ωB97M-V's in SMD. Atoms are numbered by their lines in that point's own structure, and angles are in degrees.", "free_energies": "A free energy adds to each method's energy the zero-point and thermal terms of a rigid rotor and harmonic oscillator, with Grimme's free-rotor entropy for soft modes, at 1 mol/L. Each state is the lowest arrangement that was found for it, with no symmetry number or entropy of conformers, so values are for one bond. Changes of conformer and of hydrogen bonds, the moves of protons away from an intermediate's centre or within the reactants' and products' complexes, and a metal's uptake of water are all taken to be fast.", "barriers_and_rates": "The barrier is the largest rise in free energy along the path, from the separate reactants, their complex, or any intermediate that is reached before that rise's top. B3LYP-D4, with estimated thermal terms, judges which minima off the path are so reached. But where such a minimum seemed deep enough to raise the barrier, and its way in lay within about 30 kJ/mol of that top, ωB97M-V at 25 °C settles it for all methods. Every method's barrier is along the path that is lowest by ωB97M-V, which needn't be its own lowest. Rates are Eyring's, with no tunnelling or recrossing. The continuum is that of pure water at 25 °C at every temperature, which is a rough stand-in for a hot or concentrated bath, and its own entropy is counted in the energy. Bringing molecules together costs a gas's entropy here, so a barrier from the separate reactants probably grows too fast with temperature, by roughly 15 kJ/mol in 100 K, and these rates give no reliable activation energy."}, "known_errors": "These calculations missed their check against measurements, in every method. On 31 measured rates of molecules in water, ωB97M-V's barriers are 13 kJ/mol (17%) off on average, which is over a hundredfold in rate. It orders 49 of 53 clearly different pairs of molecules' rates rightly, but its differences are about as far off as the measured ones are large. Against 19 etch rates of Si, Ge and their compounds, each taken as one site's barrier, it's 27 kJ/mol (30%) off, and orders only 16 of 21 clear pairs rightly, so it doesn't predict selectivities. Its 22 activation energies are 30 kJ/mol (51%) too low on average. No molecule tested an oxidation, fluoride's attack on Si, or any bond of Si or Ge but Si–O, and nothing tested HfO₂, ZrO₂, a low-k film or any III–V compound but AlN. For metals, ωB97M-V's barriers are 15 kJ/mol (29%) too low on average for eight exchanges on dissolved Al and Ga. Against nine etch rates of metals' oxides they are 44 (54%) too low, and order only 8 of 14 clear pairs rightly. Water's own path also runs in such a bath, so a barrier above water's doesn't mean that this etchant slows the step. In our own tests, three new searches in place of the one, with an earlier and less thorough way of following them up, moved 102 barriers by 4 kJ/mol (6%) on average, 13 of them by over 10, and by at most 26. Converging and vibrating the structures again in a triple-zeta basis on every atom moved 21 smaller cases' barriers by 1.2 kJ/mol (1.4%) on average, and by at most 4. The forces leave out the grid's response. Adding it, on a finer grid, moved 34 structures' free energies by 0.3 kJ/mol on average (0.4% of a typical barrier), and by at most 3.", "separate_reactants": {"about": "The zero of every level is the cluster alone at 1 mol/L, and the etchant together with its waters at 1 mol/L, each in the continuum. Its metal has taken up no more water there, so the other levels include any that it then binds.", "cluster": {"centre": "W6", "centre's_charge": 2.16, "centre's_neighbours": [{"atoms": "W6–O5", "group": "O(W), which leaves", "length_ang": 1.892, "bond_order": 0.8, "charge": -0.81, "hydrogen_bonds_accepted": 0}, {"atoms": "W6–O7", "group": "OH", "length_ang": 1.877, "bond_order": 0.91, "charge": -0.78, "hydrogen_bonds_accepted": 0, "angle_from_the_leaving_atom": 113}, {"atoms": "W6–O8", "group": "O", "length_ang": 1.726, "bond_order": 1.68, "charge": -0.71, "hydrogen_bonds_accepted": 0, "angle_from_the_leaving_atom": 110}, {"atoms": "W6–O9", "group": "O", "length_ang": 1.725, "bond_order": 1.69, "charge": -0.71, "hydrogen_bonds_accepted": 0, "angle_from_the_leaving_atom": 109}], "highest_filled_eV": -11.31, "lowest_empty_eV": 0.129, "imaginary_modes_counted_as_real_per_cm": ["20i"]}, "etchant_with_its_waters": {"molecules": "H₃O⁺ + 3 H₂O", "highest_filled_eV": -12.24, "imaginary_modes_counted_as_real_per_cm": ["30i"]}}, "mechanism": "hydrolysis, in which the metal's uptake of water isn't counted as a step of its own", "lowest_path_found": [{"point": "the reactants' complex", "molecules": "W₂H₁₁O₁₁⁺", "free_energy_at_25_C_kJ_per_mol": {"ωB97M-V": -19.3, "PBE0-D3(BJ)": 2.0, "r²SCAN-D4": -19.7, "LC-ωPBE-D3(BJ)": -18.9, "ωB97M-V in C-PCM": -52.8}, "energy_without_thermal_terms_by_ωB97M-V_kJ_per_mol": -106.3, "centre": "W6", "centre's_charge": 2.07, "centre's_neighbours": [{"atoms": "W6–O5", "group": "O(W), which leaves", "length_ang": 1.953, "bond_order": 0.66, "charge": -0.8, "hydrogen_bonds_accepted": 0}, {"atoms": "W6–O7", "group": "O", "length_ang": 1.725, "bond_order": 1.72, "charge": -0.67, "hydrogen_bonds_accepted": 0, "angle_from_the_leaving_atom": 100}, {"atoms": "W6–O8", "group": "O", "length_ang": 1.748, "bond_order": 1.57, "charge": -0.73, "hydrogen_bonds_accepted": 1, "angle_from_the_leaving_atom": 96}, {"atoms": "W6–O9", "group": "OH", "length_ang": 1.919, "bond_order": 0.82, "charge": -0.81, "hydrogen_bonds_accepted": 0, "angle_from_the_leaving_atom": 151}, {"atoms": "W6–O11", "group": "OH₂", "length_ang": 2.439, "bond_order": 0.16, "charge": -0.69, "hydrogen_bonds_accepted": 1, "angle_from_the_leaving_atom": 78}, {"atoms": "W6–O13", "group": "OH₂", "length_ang": 2.29, "bond_order": 0.24, "charge": -0.72, "hydrogen_bonds_accepted": 0, "angle_from_the_leaving_atom": 75}]}, {"point": "saddle 1", "what": "Between the two ends of its descents, W6–O5 breaks.", "unstable_mode_per_cm": "62i", "that_mode_mostly_changes": ["O5–W6"], "free_energy_at_25_C_kJ_per_mol": {"ωB97M-V": 23.9, "PBE0-D3(BJ)": 37.1, "r²SCAN-D4": 25.8, "LC-ωPBE-D3(BJ)": 27.1, "ωB97M-V in C-PCM": 7.4}, "energy_without_thermal_terms_by_ωB97M-V_kJ_per_mol": -58.5, "centre": "W6", "centre's_charge": 2.16, "centre's_neighbours": [{"atoms": "W6–O5", "group": "O(W), which leaves", "length_ang": 3.048, "bond_order": 0.04, "charge": -0.68, "hydrogen_bonds_accepted": 1}, {"atoms": "W6–O7", "group": "OH", "length_ang": 1.89, "bond_order": 0.85, "charge": -0.77, "hydrogen_bonds_accepted": 1, "angle_from_the_leaving_atom": 76}, {"atoms": "W6–O8", "group": "O", "length_ang": 1.717, "bond_order": 1.75, "charge": -0.66, "hydrogen_bonds_accepted": 0, "angle_from_the_leaving_atom": 168}, {"atoms": "W6–O9", "group": "O", "length_ang": 1.745, "bond_order": 1.54, "charge": -0.73, "hydrogen_bonds_accepted": 1, "angle_from_the_leaving_atom": 79}, {"atoms": "W6–O13", "group": "OH", "length_ang": 1.879, "bond_order": 0.91, "charge": -0.78, "hydrogen_bonds_accepted": 0, "angle_from_the_leaving_atom": 62}]}, {"point": "the products' complex", "molecules": "WH₇O₆⁺ + WH₄O₅", "free_energy_at_25_C_kJ_per_mol": {"ωB97M-V": 9.9, "PBE0-D3(BJ)": 27.6, "r²SCAN-D4": 14.1, "LC-ωPBE-D3(BJ)": 12.1, "ωB97M-V in C-PCM": -13.1}, "energy_without_thermal_terms_by_ωB97M-V_kJ_per_mol": -67.6, "centre": "W6", "centre's_charge": 2.09, "centre's_neighbours": [{"atoms": "W6–O5", "group": "O(W), which leaves", "length_ang": 4.097, "bond_order": 0, "charge": -0.73, "hydrogen_bonds_accepted": 1}, {"atoms": "W6–O4", "group": "OH₂", "length_ang": 2.127, "bond_order": 0.39, "charge": -0.69, "hydrogen_bonds_accepted": 0}, {"atoms": "W6–O7", "group": "O", "length_ang": 1.723, "bond_order": 1.75, "charge": -0.65, "hydrogen_bonds_accepted": 0}, {"atoms": "W6–O8", "group": "O", "length_ang": 1.738, "bond_order": 1.64, "charge": -0.66, "hydrogen_bonds_accepted": 1}, {"atoms": "W6–O9", "group": "OH", "length_ang": 1.895, "bond_order": 0.88, "charge": -0.78, "hydrogen_bonds_accepted": 0}, {"atoms": "W6–O11", "group": "OH₂", "length_ang": 2.256, "bond_order": 0.26, "charge": -0.74, "hydrogen_bonds_accepted": 0}, {"atoms": "W6–O13", "group": "OH₂", "length_ang": 2.262, "bond_order": 0.25, "charge": -0.72, "hydrogen_bonds_accepted": 0}]}], "barrier": {"at_25_C_kJ_per_mol": {"ωB97M-V": 43.1, "PBE0-D3(BJ)": 37.1, "r²SCAN-D4": 45.6, "LC-ωPBE-D3(BJ)": 46.1, "ωB97M-V in C-PCM": 60.2}, "range_over_the_methods_kJ_per_mol": 23.1, "that_range_as_percent_of_ωB97M-V's_barrier": 54, "by_ωB97M-V_it_runs": "from the reactants' complex to saddle 1", "its_parts_by_ωB97M-V_kJ_per_mol": {"energy_in_a_vacuum": 17.8, "the_continuum": 30.1, "zero_point_energy": -4.1, "thermal_enthalpy": -1.3, "minus_T_times_entropy": 0.6}, "the_same_rise_by_the_structures'_B3LYP-D4_kJ_per_mol": 31.4}, "rates": [{"celsius": 25, "barrier_by_ωB97M-V_kJ_per_mol": 43.1, "log10_of_the_rate_per_second_with_1_mol_per_L_of_etchant": {"ωB97M-V": 5.2, "PBE0-D3(BJ)": 6.3, "r²SCAN-D4": 4.8, "LC-ωPBE-D3(BJ)": 4.7, "ωB97M-V in C-PCM": 2.2}}, {"celsius": 80, "barrier_by_ωB97M-V_kJ_per_mol": 43.7, "log10_of_the_rate_per_second_with_1_mol_per_L_of_etchant": {"ωB97M-V": 6.4, "PBE0-D3(BJ)": 5.5, "r²SCAN-D4": 6.0, "LC-ωPBE-D3(BJ)": 6.0, "ωB97M-V in C-PCM": 3.9}}, {"celsius": 160, "barrier_by_ωB97M-V_kJ_per_mol": 54.2, "log10_of_the_rate_per_second_with_1_mol_per_L_of_etchant": {"ωB97M-V": 6.4, "PBE0-D3(BJ)": 4.8, "r²SCAN-D4": 6.2, "LC-ωPBE-D3(BJ)": 6.0, "ωB97M-V in C-PCM": 5.5}}], "net_reaction": {"about": "That bond's reaction with the neutral reagent, between separate molecules in the continuum with no explicit water, each at 1 mol/L but for water, which is pure. Against eight measured equilibria, ωB97M-V's net reactions are 28 kJ/mol (109%) too favourable for the four in which HF replaces a borate's OH, and 6 (47%) off on average for the rest.", "smiles": "O + [O]=[W](=[O])([OH])[O][W](=[O])(=[O])[OH] >> [O]=[W](=[O])([OH])[OH] + [O]=[W](=[O])([OH])[OH]", "free_energy_at_25_C_kJ_per_mol": {"ωB97M-V": 1.2, "PBE0-D3(BJ)": 3.6, "r²SCAN-D4": 1.2, "LC-ωPBE-D3(BJ)": 4.3, "CCSD(T)": 12.2, "ωB97M-V in C-PCM": -3.8}, "energy_without_thermal_terms_by_ωB97M-V_kJ_per_mol": 19.2}, "starts_in_the_search": 10622, "series": ["MO₂(OH)–OMO₂OH, in which what changes is the element M", "WO₂(OH)–OWO₂OH with each etchant"], "structures_ang": {"the separate cluster": ["O -0.228 2.588 -0.839", "W -0.956 1.049 -1.123", "O -0.570 0.574 -2.736", "O -2.811 1.260 -0.918", "O -0.239 -0.227 0.076", "W 1.154 -0.671 1.278", "O 2.332 -1.953 0.576", "O 2.083 0.738 1.639", "O 0.449 -1.233 2.748", "H -3.438 0.774 -1.482", "H 2.223 -2.899 0.780"], "the reactants' complex": ["O -3.194 -0.114 0.174", "W -1.791 -0.956 -0.324", "O -2.247 -1.144 -2.145", "O -0.807 -0.994 1.601", "O -0.589 0.460 -0.538", "W 1.165 1.267 -0.831", "O 0.921 1.933 -2.404", "O 2.017 -0.232 -1.117", "O 2.583 2.433 -0.272", "O 0.094 -2.151 -0.979", "O 1.299 0.628 1.519", "O -2.317 -2.691 0.258", "O -0.022 2.866 0.298", "H 0.026 -0.452 1.685", "H -0.687 -1.837 2.068", "H 0.342 -2.965 -0.513", "H -1.723 -3.435 0.449", "H 0.916 -1.607 -1.061", "H 3.002 2.326 0.597", "H 1.167 1.368 2.137", "H -1.619 -1.591 -2.740", "H 2.151 0.225 1.763", "H 0.294 3.782 0.222", "H -0.983 2.882 0.155"], "saddle 1": ["O 1.694 1.417 2.185", "W 0.342 0.652 1.434", "O 1.392 0.041 -0.296", "O -0.770 0.537 2.972", "O -0.414 1.897 0.486", "W -1.409 1.606 -2.381", "O -2.545 0.476 -1.378", "O -2.001 1.796 -3.980", "O 0.151 0.831 -2.481", "O -1.166 -0.834 0.584", "O 2.322 -2.423 -0.083", "O 1.070 -1.390 2.059", "O -1.255 3.345 -1.685", "H -1.695 0.260 2.863", "H 1.579 -1.936 1.405", "H 0.958 0.289 -1.163", "H -1.724 -0.458 -0.139", "H -0.840 -1.693 0.271", "H 3.281 -2.576 -0.105", "H -3.435 0.220 -1.681", "H 1.582 -1.384 2.885", "H 1.786 -0.874 -0.369", "H -0.825 3.346 -0.802", "H 1.924 -3.144 -0.598"], "the products' complex": ["O -0.805 -3.420 -2.316", "W -1.192 -2.476 -0.926", "O 0.575 -2.287 -0.184", "O -0.333 1.233 -1.380", "O -1.767 -0.950 -1.555", "W 0.127 2.016 0.542", "O -0.483 3.591 0.199", "O -1.217 1.143 1.214", "O 1.176 2.344 2.086", "O -1.609 -1.529 1.146", "O 1.430 0.177 0.463", "O -2.563 -3.605 -0.240", "O 1.918 2.567 -0.726", "H 0.352 1.233 -2.070", "H -0.878 0.390 -1.458", "H -1.165 -1.935 1.909", "H -3.073 -3.262 0.515", "H -1.447 -0.553 1.211", "H 1.680 3.174 2.145", "H 1.068 -0.718 0.220", "H 1.295 -2.729 -0.667", "H 2.178 3.504 -0.739", "H 2.730 2.042 -0.623", "H 2.005 0.050 1.235"]}, "run_times": ["search by a learned potential (OrbMol-v2) plus a model of solvation (24 atoms): 474 s on 32 vCPUs (Intel Xeon).", "convergence of saddles, with the descents to their ends, by B3LYP-D4 in C-PCM water, in PySCF, 3 runs (24 atoms): 484 to 1,017 s each on 8 vCPUs (AMD EPYC, Intel Xeon).", "relaxation of the lowest candidates by B3LYP-D4 in C-PCM water, in PySCF, 8 runs (11 to 24 atoms): 117 to 675 s each on 8 vCPUs (AMD EPYC, Intel Xeon).", "search by a learned potential (OrbMol-v2) plus a model of solvation, 5 runs (11 to 24 atoms): 97 to 873 s each on 16 vCPUs (AMD EPYC, Intel Xeon).", "vibrations by B3LYP-D4 in C-PCM water, in PySCF, 6 runs (11 to 24 atoms): 156 to 1,539 s each on 16 vCPUs (AMD EPYC, Intel Xeon).", "def2-TZVPD single points in PySCF, in four functionals in SMD water, and in ωB97M-V also in C-PCM and a vacuum, 9 runs (24 atoms): 753 to 1,150 s each on 8 vCPUs (AMD EPYC, Intel Xeon).", "relaxation of the lowest candidates by B3LYP-D4 in C-PCM water, in PySCF, 3 runs (3 to 13 atoms): 17 to 107 s each on 4 vCPUs (AMD EPYC).", "vibrations by B3LYP-D4 in C-PCM water, in PySCF, 3 runs (3 to 13 atoms): 7 to 149 s each on 4 vCPUs (AMD EPYC, Intel Xeon).", "search by a learned potential (OrbMol-v2) plus a model of solvation, 2 runs (3 to 7 atoms): 10 to 144 s each on 4 vCPUs (AMD EPYC).", "def2-TZVPD single points in PySCF, in four functionals in SMD water, and in ωB97M-V also in C-PCM and a vacuum, 4 runs (3 to 13 atoms): 18 to 511 s each on 4 vCPUs (AMD EPYC)."]}